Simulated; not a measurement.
{"formula": "In2Se3", "space_group": "I4_1md", "property": "Raman spectrum", "method": {"name": "harmonic modes at Γ, from force constants by displacements in r²SCAN+rVV10, and Born charges and Raman tensors by perturbation theory in r²SCAN, with Placzek's formula for a powder's areas at 532 nm and 300 K, off resonance", "program": "The DFT code, with our own scripts for the modes, their symmetries and their areas", "known_error": "In our tests on 40 insulators, half of 110 measured Raman lines were met within 1.4%, and nine in ten within 7%; the line of largest area was the one that is measured strongest in 8 of 10 crystals (whose spectra we took from memory), and no efficiency was set against a measured one."}, "notes": ["Strongest means of largest area. Widths aren't calculated, and a narrow line may stand taller.", "Only a few kinds of bond are examined in naming a mode's motion, so it may also stretch others.", "Stability away from Γ wasn't calculated.", "The remaining notes are on the crystal's structure and ground state.", "The gap in r²SCAN+rVV10 is typically 20 to 30% too narrow, by our tests."], "caution": "Some of these results are doubtful; see the notes after them.", "values": {"lines_allowed_by_symmetry": 18, "strongest_line_cm-1": 168, "strongest_line_percent_of_area": 58, "strongest_line_efficiency_1e-9_per_cm_per_sr": 1800, "total_efficiency_1e-9_per_cm_per_sr": 3100, "lines": [{"frequency_cm-1": 30, "symmetry": "B2", "area_percent_of_strongest": null, "kinetic_energy_and_motion": "In 62%, Se 38%"}, {"frequency_cm-1": 37, "symmetry": "E", "area_percent_of_strongest": null, "kinetic_energy_and_motion": "Se 58%, In 42%"}, {"frequency_cm-1": 42, "symmetry": "E", "area_percent_of_strongest": null, "kinetic_energy_and_motion": "Se 70%, In 30%"}, {"frequency_cm-1": 64, "symmetry": "B1", "area_percent_of_strongest": 1, "kinetic_energy_and_motion": "Se 56%, In 44%"}, {"frequency_cm-1": 68, "symmetry": "E", "area_percent_of_strongest": "<1", "kinetic_energy_and_motion": "Se 57%, In 43%"}, {"frequency_cm-1": 97, "symmetry": "A1", "area_percent_of_strongest": 9, "kinetic_energy_and_motion": "In 57%, Se 43%"}, {"frequency_cm-1": 132, "symmetry": "B1", "area_percent_of_strongest": 4, "kinetic_energy_and_motion": "Se 51%, In 49%"}, {"frequency_cm-1": 154, "symmetry": "B2", "area_percent_of_strongest": "<1", "kinetic_energy_and_motion": "Se 62%, In 38%; stretches In–Se"}, {"frequency_cm-1": 163, "symmetry": "E", "area_percent_of_strongest": 21, "kinetic_energy_and_motion": "Se 66%, In 34%; stretches In–Se"}, {"frequency_cm-1": 168, "symmetry": "A1", "area_percent_of_strongest": 100, "kinetic_energy_and_motion": "Se 96%"}, {"frequency_cm-1": 188, "symmetry": "E", "area_percent_of_strongest": 6, "kinetic_energy_and_motion": "Se 87%; stretches In–Se"}, {"frequency_cm-1": 189, "symmetry": "B1", "area_percent_of_strongest": "<1", "kinetic_energy_and_motion": "Se 92%"}, {"frequency_cm-1": 195, "symmetry": "A1", "area_percent_of_strongest": 9, "kinetic_energy_and_motion": "Se 72%, In 28%; stretches In–Se"}, {"frequency_cm-1": 200, "symmetry": "E", "area_percent_of_strongest": 6, "kinetic_energy_and_motion": "Se 57%, In 43%; stretches In–Se"}, {"frequency_cm-1": 208, "symmetry": "B1", "area_percent_of_strongest": 6, "kinetic_energy_and_motion": "In 53%, Se 47%; stretches In–Se"}, {"frequency_cm-1": 233, "symmetry": "E", "area_percent_of_strongest": 2, "kinetic_energy_and_motion": "Se 55%, In 45%; stretches In–Se"}, {"frequency_cm-1": 244, "symmetry": "B1", "area_percent_of_strongest": 4, "kinetic_energy_and_motion": "Se 54%, In 46%; stretches In–Se"}, {"frequency_cm-1": 247, "symmetry": "A1", "area_percent_of_strongest": 2, "kinetic_energy_and_motion": "In 62%, Se 38%; stretches In–Se"}], "optical_modes_by_where_symmetry_allows_them": {"Raman": "5B1 + 2B2", "Raman and infrared": "4A1 + 7E", "neither Raman nor infrared": "2A2"}, "mean_electronic_permittivity": 5.26}, "measured": ["Measured on In2Se3 (phase not stated): electronic permittivity 9.53."], "structure": {"cell": {"a": 7.512, "c": 11.767}, "sites": [["In", "8b", 0, 0.2358, 0], ["Se", "4a", 0, 0, 0.616], ["Se", "8b", 0, 0.2417, 0.2204]], "relaxed_in": "r²SCAN+rVV10", "starting_structure": "a calculated one from the Alexandria database"}, "ground_state": {"method": "r²SCAN+rVV10", "program": "dft", "energy_above_hull_meV_per_atom": 46, "magnetic_order": "none"}, "notes_on_the_results": {"notes": ["Its lines under 50 cm⁻¹ aren't counted among the strongest, in the shares or in the efficiencies. They lie close to the laser's own line, and their areas go nearly as the inverse square of an unsure frequency. As calculated, and in percent of the strongest line above 50 cm⁻¹, those areas are 4 at 30, 3 at 37 and 11 at 42 cm⁻¹.", "In the vibration at 168 cm⁻¹, with the largest move of an atom taken as 0.1 Å, the first-order changes of length include +0.02 to +0.08 Å for In–Se (2.53 to 2.65 Å long, and changing most at 2.59).", "For the three strongest lines above 50 cm⁻¹, the sites with at least 15% of the kinetic energy are: Se2 (57%) and Se1 (39%) in the A1 line at 168 cm⁻¹; Se2 (63%) and In (34%) in the E line at 163 cm⁻¹; Se2 (71%) and In (28%) in the A1 line at 195 cm⁻¹. An element's sites are numbered in the structure's order.", "With a least direct gap of only 1.76 eV in r²SCAN+rVV10, the Raman strengths are rough, and in our test a gap of 1.2 eV gave ZnO the wrong strongest line. They grow fast as a gap narrows, so any error in the gap shows in them, and a laser of 2.33 eV that is near the real gap, or above it, gives other strengths, by resonance.", "Polar modes are given at their transverse frequencies, with only the Raman area that is scattered within about 15 cm⁻¹ of those. Their longitudinal and oblique waves scatter at other frequencies, up to 255 cm⁻¹, and are left out of the lines, the total and the shares.", "The remaining notes are on the crystal's structure and ground state.", "The crystal lies 46 meV per atom above another structure of this formula, one built by analogy with a form of In₂S₃, in space group I4_1/amd.", "Another structure of this formula, a measured one (COD 2106380) in space group P6_1, lies 42 meV per atom below the crystal."]}, "run_times": {"this_property": ["r²SCAN+rVV10 finite-difference Γ-point phonons with their ground state (10 atoms, 75 k-points): 72 s on 16 vCPUs (AMD EPYC).", "r²SCAN DFPT permittivity and Born charges with their ground state (10 atoms, 75 k-points, further k-points of its own for the field's response): 37 s on 16 vCPUs (AMD EPYC).", "r²SCAN DFPT Raman tensors and χ⁽²⁾ with their ground state (10 atoms, 3×3×3 k-mesh, 6×6×6 k-mesh for the density and further k-points of its own for the field's response): 3.4 min on 16 vCPUs (AMD EPYC).", "Together these used 84 vCPU-minutes."]}}